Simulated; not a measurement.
{"formula": "Er2Cu(SO4)2(TeO3)2", "space_group": "P-1", "property": "altermagnetism and spin splitting", "method": {"name": "r²SCAN+U (U = 3 eV on Cu)", "program": "our DFT code", "known_error": "Its classing of a given order agreed with a second analysis for all 137 antiferromagnets in our tests, so it is as sure as the calculated order and structure."}, "notes": ["The class leaves out the moments of the 4f electrons that are held in the core, and so holds only while those have no order of their own.", "The values leave out spin–orbit coupling.", "The remaining notes are on the crystal's structure and ground state.", "Er is calculated as trivalent, with its 4f electrons held in the core, so their moment and levels are left out. Its PAW file is pslibrary's, regenerated with an added f projector that was set by agreement with VASP.", "VASP's runs for spin–orbit coupling didn't start from the ground state's filling of the orbitals, and with a U they may have ended in others.", "In our tests on ten oxides and oxychlorides of divalent Cu, the gap in r²SCAN with a U missed measured ones by 0.4 eV on average, and was from 1.0 too narrow to 0.4 too wide.", "The ground state's values with spin–orbit coupling are our DFT code's without it, plus the changes that VASP finds in r²SCAN+U, since our DFT code can't add it with our PAW files that hold 4f electrons in the core.", "r²SCAN+U can choose the wrong magnetic order, or give one to a crystal that really has none."], "values": {"is_altermagnet_without_4f_moments": false, "largest_spin_moment_within_a_sphere_without_4f_moments_μB": 0.72}, "structure": {"cell": {"a": 5.145, "b": 7.788, "c": 8.062, "alpha": 62.61, "beta": 73.98, "gamma": 85.14}, "sites": [["Er", "2i", 0.0672, 0.2509, 0.5206], ["Cu", "1a", 0, 0, 0], ["Te", "2i", 0.492, 0.7261, 0.1554], ["S", "2i", 0.2566, 0.7475, 0.749], ["O", "2i", 0.1419, 0.7454, 0.937], ["O", "2i", 0.1446, 0.585, 0.7379], ["O", "2i", 0.1767, 0.9231, 0.5914], ["O", "2i", 0.2509, 0.9272, 0.1598], ["O", "2i", 0.2502, 0.5583, 0.3907], ["O", "2i", 0.2724, 0.1882, 0.7521], ["O", "2i", 0.4466, 0.2611, 0.2883]], "relaxed_in": "r²SCAN+U (U = 3 eV on Cu)", "starting_structure": "a measured one from the Crystallography Open Database"}, "ground_state": {"method": "r²SCAN+U", "program": "our DFT code", "energy_above_hull_meV_per_atom": 0, "magnetic_order_without_4f_moments": "antiferromagnetic"}, "notes_on_the_results": {"notes": ["In the calculated order, spins are opposed in all of the Cu–Cu pairs at 5.15 Å. The real crystal's pattern can be another.", "It isn't an altermagnet, since a translation takes one spin's atoms to the other's, which makes the two spins' bands the same at every k-point. None of the orders that were searched is one."]}}